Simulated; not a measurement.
{"formula": "Sr2PdAu3Zn4", "space_group": "P-4m2", "property": "Mössbauer parameters", "of": {"nucleus": "197Au"}, "method": {"name": "r²SCAN", "program": "dft", "known_error": "Those of linear gold(I) were 11 to 38% too small, and those of square-planar gold(III) up to 1.9 mm/s off, most of all where the measured one is near zero."}, "notes": ["Spin–orbit coupling is left out, which can move the gradients at and beside Au. In our tests it moved some heavy elements' by next to nothing, and Bi's in Bi₂Se₃ by over half.", "The line was fitted to shifts from −1.47 to +2.45 mm/s, so one outside that range may be further off."], "structure": {"cell": {"a": 4.513, "c": 10.221}, "sites": [["Sr", "2g", 0, 0.5, 0.2435], ["Pd", "1a", 0, 0, 0], ["Au", "1b", 0.5, 0.5, 0], ["Au", "2g", 0, 0.5, 0.6296], ["Zn", "1c", 0.5, 0.5, 0.5], ["Zn", "1d", 0, 0, 0.5], ["Zn", "2g", 0, 0.5, 0.8802]], "relaxed_in": "r²SCAN", "starting_structure": "a calculated one from the Alexandria database"}, "values": {"sites": {"Au1": {"isomer_shift_mm_per_s": null, "quadrupole_splitting_mm_per_s": 2.27, "Vzz_1e21_V_per_m2": 21.4, "asymmetry": 0, "Vzz_axis": "along c"}, "Au2": {"isomer_shift_mm_per_s": null, "quadrupole_splitting_mm_per_s": -0.82, "Vzz_1e21_V_per_m2": -7.71, "asymmetry": 0.16, "Vzz_axis": "along c (towards a neighbouring Zn)"}}}, "ground_state": {"method": "r²SCAN", "program": "dft", "energy_above_hull_meV_per_atom": 24, "magnetic_order": "none"}, "notes_on_the_results": {"notes": ["The parameters are for atoms at rest. Velocities are for the γ ray of 77.3 keV. The splitting has the sign of eQVzz, for the ground level's tabulated quadrupole moment Q of +547 mb (Stone, IAEA, INDC(NDS)-0833, 2021). A site's number counts its element's sites in the structure's order.", "At Au1 the isomer shift comes out as +4.69 mm/s.", "At Au2 the isomer shift comes out as +5.32 mm/s.", "By Löwdin's projections in the DFT code, Au1's d orbitals hold 9.75 electrons, and dxy + dx²−y² − (dxz + dyz)/2 − dz² is −0.01, with z along the axis of Vzz; Au2's d orbitals hold 9.75 electrons, and dxy + dx²−y² − (dxz + dyz)/2 − dz² is 0.00, with z along the axis of Vzz. These counts move charge from anions to cations, so they compare only between sites with like neighbours, and to about 0.03 electron. A positive imbalance makes Vzz more positive, but uneven p orbitals, which aren't counted, often outweigh it.", "The isomer shift is against a source in Pt, from the density at the nucleus by a straight line that is fitted to the measured shifts of 12 sites. It misses those by nearly a fifth of their range, so the shift isn't given as a value."]}, "run_times": {"this_property": ["r²SCAN single point with electric field gradients (10 atoms, 1,960 k-points): 3.6 min on 4 vCPUs (Intel Xeon).", "r²SCAN single point with electric field gradients on a coarser k-mesh as a check (10 atoms, 968 k-points): 1.8 min on 4 vCPUs (Intel Xeon).", "r²SCAN single point (10 atoms, 432 k-points): 41 s on 4 vCPUs (AMD EPYC).", "Together these used 24 vCPU-minutes."]}}